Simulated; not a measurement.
{"subject": "A step of wet etching: the Si–Si bond of Si(OH)F–Si on an edge of a ten-atom cage cut from silicon and capped with H, as on a (100) face, attacked in water by HF₂⁻ with NH₄⁺, with 3 further water molecules", "context": "The cluster is a free molecule that stands for one site of silicon, with no lattice to hold it. The etchant is met in buffered HF. Clusters and etchants are crossed systematically, so this needn't be a workable etch, and one step's rate isn't a film's etch rate.", "cluster_smiles": "O[Si:1]1(F)[SiH]2[SiH2][SiH]3[SiH2][SiH]([SiH2]2)[SiH2][SiH:2]1[SiH2]3", "etchant_smiles": "[F-:3].F.[NH4+]", "numbered_atoms": "1 is the centre, 2 leaves it, and 3 or an atom like it attacks. Protons on N, O, S and halogens are free to move, so the names are of the starting forms.", "total_charge": 0, "method": {"search": "A learned potential (OrbMol-v2), with a correction for the solvent that we fitted to DFT, searched at random for the complexes, intermediates and saddles, with protons passing directly or by way of the other molecules. It kept only paths on which the named etchant breaks the named bond, though a water may bind the centre too, and which leave the cluster's other bonds whole. So an attack by another of the molecules, on another bond or on a capping group may be faster. Most of that search ran on a quicker network that we taught to copy the potential, which then refined the lowest. All structures are closed shells, so no path by way of radicals, or of the solid's own electrons and holes, was searched.", "structures_and_vibrations": "B3LYP-D4 in PySCF, in a C-PCM continuum of water with SMD's radii (but at least 2 Å for metals), then converged the lowest candidates, followed each saddle downhill to both its ends by relaxations in short steps, and gave the vibrations, by differences of its forces. Its basis is def2-SVP on H to F, and def2-TZVP on heavier atoms without the main groups' f functions, with diffuse functions on N, chalcogens and halogens. Every structure, vibration and energy here is from DFT or beyond. ", "energies": "Final energies are single points by PySCF, in the def2-TZVPD basis with density fitting, in SMD's continuum of water at 25 °C, with SMD18's radii for Br and I and at least 2 Å for each metal. Elements past Kr have def2's scalar-relativistic core potentials, and there is no other relativity, no spin–orbit coupling and no counterpoise correction. The second continuum is C-PCM, with 1.2 times the van der Waals radii (1.32 Å for H, and at least 2.4 Å for metals) and no surface tensions. The values in a vacuum are on the same structures. There most ions with two or more negative charges don't bind their last electrons, which only the basis holds in. CCSD(T) is a composite estimate of its basis limit in a vacuum, with ωB97M-V's solvation energy added: Hartree–Fock in quadruple zeta, MP2's correlation extrapolated from triple and quadruple zeta (both by PySCF), and Psi4's DLPNO-CCSD(T) less its local MP2 in triple zeta, with its normal cut-offs, but for a tight one on pairs and looser ones on triples. The bases are jun-cc-pV(n+d)Z for H, B to F and Al to Cl, cc-pwCVnZ for the d block, and aug-cc-pwCVnZ less its highest diffuse shell for the heavier p block, with core potentials from Cu on. The d block's outer cores and the heavier p block's d shells are correlated, and other cores are frozen. On 14 small reactions of ours, the local approximation was 0.014 eV (0.6% of their mean size) from canonical CCSD(T) on average, and at most 0.04 eV (3%), and bound every complex a little too weakly.", "charges_and_bond_orders": "Charges, Wiberg's bond orders (both in intrinsic atomic orbitals) and frontier levels are ωB97M-V's in SMD. Atoms are numbered by their lines in that point's own structure, and angles are in degrees.", "free_energies": "A free energy adds to each method's energy the zero-point and thermal terms of a rigid rotor and harmonic oscillator, with Grimme's free-rotor entropy for soft modes, at 1 mol/L. Each state is the lowest arrangement that was found for it, with no symmetry number or entropy of conformers, so values are for one bond. Changes of conformer and of hydrogen bonds, the moves of protons away from an intermediate's centre or within the reactants' and products' complexes, and a metal's uptake of water are all taken to be fast.", "barriers_and_rates": "The barrier is the largest rise in free energy along the path, from the separate reactants, their complex, or any intermediate that is reached before that rise's top. B3LYP-D4, with estimated thermal terms, judges which minima off the path are so reached. But where such a minimum seemed deep enough to raise the barrier, and its way in lay within about 30 kJ/mol of that top, ωB97M-V at 25 °C settles it for all methods. Every method's barrier is along the path that is lowest by ωB97M-V, which needn't be its own lowest. Rates are Eyring's, with no tunnelling or recrossing. The continuum is that of pure water at 25 °C at every temperature, which is a rough stand-in for a hot or concentrated bath, and its own entropy is counted in the energy. Bringing molecules together costs a gas's entropy here, so a barrier from the separate reactants probably grows too fast with temperature, by roughly 15 kJ/mol in 100 K, and these rates give no reliable activation energy."}, "known_errors": "These calculations missed their check against measurements, in every method. On 31 measured rates of molecules in water, ωB97M-V's barriers are 13 kJ/mol (17%) off on average, which is over a hundredfold in rate. It orders 49 of 53 clearly different pairs of molecules' rates rightly, but its differences are about as far off as the measured ones are large. Against 19 etch rates of Si, Ge and their compounds, each taken as one site's barrier, it's 27 kJ/mol (30%) off, and orders only 16 of 21 clear pairs rightly, so it doesn't predict selectivities. Its 22 activation energies are 30 kJ/mol (51%) too low on average. No molecule tested an oxidation, fluoride's attack on Si, or any bond of Si or Ge but Si–O, and nothing tested HfO₂, ZrO₂, a low-k film or any III–V compound but AlN. For Si–Si and Si–H bonds, ωB97M-V's barriers are 4 kJ/mol (5%) off on average against five etch rates of silicon, in baths with no oxidant. In our own tests, three new searches in place of the one, with an earlier and less thorough way of following them up, moved 102 barriers by 4 kJ/mol (6%) on average, 13 of them by over 10, and by at most 26. Converging and vibrating the structures again in a triple-zeta basis on every atom moved 21 smaller cases' barriers by 1.2 kJ/mol (1.4%) on average, and by at most 4. The forces leave out the grid's response. Adding it, on a finer grid, moved 34 structures' free energies by 0.3 kJ/mol on average (0.4% of a typical barrier), and by at most 3.", "separate_reactants": {"about": "The zero of every level is the cluster alone at 1 mol/L, and the etchant together with its waters at 1 mol/L, each in the continuum. That leaves out the coming together of HF₂⁻ and NH₄⁺ from a dilute bath, whose free energy is +11 kJ/mol by ωB97M-V at 1 mol/L, from three waters round each.", "cluster": {"centre": "Si2", "centre's_charge": 1.17, "centre's_neighbours": [{"atoms": "Si2–Si11", "group": "SiH(Si)(Si), which leaves", "length_ang": 2.345, "bond_order": 0.93, "charge": -0.03}, {"atoms": "Si2–O1", "group": "OH", "length_ang": 1.651, "bond_order": 0.8, "charge": -0.89, "hydrogen_bonds_accepted": 0, "angle_from_the_leaving_atom": 107}, {"atoms": "Si2–F3", "group": "F", "length_ang": 1.641, "bond_order": 0.6, "charge": -0.59, "hydrogen_bonds_accepted": 0, "angle_from_the_leaving_atom": 108}, {"atoms": "Si2–Si4", "group": "SiH(Si)(Si)", "length_ang": 2.351, "bond_order": 0.92, "charge": -0.05, "angle_from_the_leaving_atom": 113}], "highest_filled_eV": -9.118, "lowest_empty_eV": 0.292}, "etchant_with_its_waters": {"molecules": "HF₂⁻ + NH₄⁺ + 3 H₂O", "highest_filled_eV": -11.541}}, "mechanism": "associative: the centre takes a new group, and the bond breaks afterwards", "lowest_path_found": [{"point": "the reactants' complex", "molecules": "Si₁₀H₁₅OF + HF₂⁻ + NH₄⁺ + 3 H₂O", "free_energy_at_25_C_kJ_per_mol": {"ωB97M-V": 17.2, "PBE0-D3(BJ)": 10.3, "r²SCAN-D4": 12.5, "LC-ωPBE-D3(BJ)": 14.8, "ωB97M-V in C-PCM": 18.3}, "energy_without_thermal_terms_by_ωB97M-V_kJ_per_mol": -40.4, "centre": "Si2", "centre's_charge": 1.16, "centre's_neighbours": [{"atoms": "Si2–Si11", "group": "SiH(Si)(Si), which leaves", "length_ang": 2.349, "bond_order": 0.93, "charge": -0.03}, {"atoms": "Si2–O1", "group": "OH", "length_ang": 1.64, "bond_order": 0.81, "charge": -0.9, "hydrogen_bonds_accepted": 1, "angle_from_the_leaving_atom": 110}, {"atoms": "Si2–F3", "group": "F", "length_ang": 1.643, "bond_order": 0.59, "charge": -0.59, "hydrogen_bonds_accepted": 0, "angle_from_the_leaving_atom": 107}, {"atoms": "Si2–Si4", "group": "SiH(Si)(Si)", "length_ang": 2.352, "bond_order": 0.92, "charge": -0.05, "angle_from_the_leaving_atom": 113}]}, {"point": "saddle 1", "what": "Between the two ends of its descents, Si2–F14 forms, H34 moves from F14 to O17 and H41 moves from O17 to F13.", "unstable_mode_per_cm": "122i", "that_mode_mostly_changes": ["Si2–F14", "O17–H41", "F13–H41", "F14–H34"], "free_energy_at_25_C_kJ_per_mol": {"ωB97M-V": 33.6, "PBE0-D3(BJ)": 40.9, "r²SCAN-D4": 31.2, "LC-ωPBE-D3(BJ)": 37.6, "ωB97M-V in C-PCM": 45.4}, "energy_without_thermal_terms_by_ωB97M-V_kJ_per_mol": -32.3, "centre": "Si2", "centre's_charge": 1.16, "centre's_neighbours": [{"atoms": "Si2–Si11", "group": "SiH(Si)(Si), which leaves", "length_ang": 2.348, "bond_order": 0.91, "charge": -0.01}, {"atoms": "Si2–O1", "group": "OH", "length_ang": 1.659, "bond_order": 0.77, "charge": -0.87, "hydrogen_bonds_accepted": 1, "angle_from_the_leaving_atom": 121}, {"atoms": "Si2–F3", "group": "F", "length_ang": 1.681, "bond_order": 0.53, "charge": -0.62, "hydrogen_bonds_accepted": 0, "angle_from_the_leaving_atom": 99}, {"atoms": "Si2–Si4", "group": "SiH(Si)(Si)", "length_ang": 2.35, "bond_order": 0.91, "charge": -0.02, "angle_from_the_leaving_atom": 114}, {"atoms": "Si2–F14", "group": "F", "length_ang": 2.352, "bond_order": 0.16, "charge": -0.64, "hydrogen_bonds_accepted": 2, "angle_from_the_leaving_atom": 82}], "other_changing_bonds": [{"atoms": "F13–H41", "length_ang": 1.145, "bond_order": 0.4}, {"atoms": "F14–H34", "length_ang": 1.458, "bond_order": 0.18}, {"atoms": "O17–H34", "length_ang": 1.026, "bond_order": 0.65}, {"atoms": "O17–H41", "length_ang": 1.202, "bond_order": 0.42}]}, {"point": "intermediate 1", "what": "an adduct", "molecules": "Si₁₀H₁₅OF₂⁻ + HF + NH₄⁺ + 3 H₂O", "free_energy_at_25_C_kJ_per_mol": {"ωB97M-V": 10.8, "PBE0-D3(BJ)": 18.5, "r²SCAN-D4": 12.1, "LC-ωPBE-D3(BJ)": 16.5, "ωB97M-V in C-PCM": 16.1}, "energy_without_thermal_terms_by_ωB97M-V_kJ_per_mol": -56.8, "centre": "Si2", "centre's_charge": 1.22, "centre's_neighbours": [{"atoms": "Si2–Si11", "group": "SiH(Si)(Si), which leaves", "length_ang": 2.36, "bond_order": 0.89, "charge": -0.03}, {"atoms": "Si2–O1", "group": "OH", "length_ang": 1.7, "bond_order": 0.69, "charge": -0.85, "hydrogen_bonds_accepted": 1, "angle_from_the_leaving_atom": 123}, {"atoms": "Si2–F3", "group": "F", "length_ang": 1.817, "bond_order": 0.39, "charge": -0.61, "hydrogen_bonds_accepted": 2, "angle_from_the_leaving_atom": 90}, {"atoms": "Si2–Si4", "group": "SiH(Si)(Si)", "length_ang": 2.36, "bond_order": 0.89, "charge": -0.03, "angle_from_the_leaving_atom": 113}, {"atoms": "Si2–F14", "group": "F", "length_ang": 1.752, "bond_order": 0.46, "charge": -0.66, "hydrogen_bonds_accepted": 0, "angle_from_the_leaving_atom": 93}]}, {"point": "saddle 2", "what": "Between the two ends of its descents, Si2–Si11 breaks.", "unstable_mode_per_cm": "51i", "that_mode_mostly_changes": ["Si2–Si11"], "free_energy_at_25_C_kJ_per_mol": {"ωB97M-V": 42.0, "PBE0-D3(BJ)": 47.1, "r²SCAN-D4": 44.7, "LC-ωPBE-D3(BJ)": 66.5, "ωB97M-V in C-PCM": 41.9}, "energy_without_thermal_terms_by_ωB97M-V_kJ_per_mol": -19.7, "centre": "Si2", "centre's_charge": 1.59, "centre's_neighbours": [{"atoms": "Si2–Si11", "group": "SiH(Si)(Si), which leaves", "length_ang": 3.419, "bond_order": 0.13, "charge": -0.42}, {"atoms": "Si2–O1", "group": "OH", "length_ang": 1.645, "bond_order": 0.75, "charge": -0.86, "hydrogen_bonds_accepted": 1, "angle_from_the_leaving_atom": 73}, {"atoms": "Si2–F3", "group": "F", "length_ang": 1.628, "bond_order": 0.61, "charge": -0.59, "hydrogen_bonds_accepted": 0, "angle_from_the_leaving_atom": 170}, {"atoms": "Si2–Si4", "group": "SiH(Si)(Si)", "length_ang": 2.327, "bond_order": 0.92, "charge": -0.04, "angle_from_the_leaving_atom": 83}, {"atoms": "Si2–F14", "group": "F", "length_ang": 1.629, "bond_order": 0.6, "charge": -0.56, "hydrogen_bonds_accepted": 1, "angle_from_the_leaving_atom": 77}]}, {"point": "intermediate 2", "what": "an intermediate with the bond broken and a new group on the centre", "molecules": "Si₁₀H₁₅OF₂⁻ + HF + NH₄⁺ + 3 H₂O", "free_energy_at_25_C_kJ_per_mol": {"ωB97M-V": 33.8, "PBE0-D3(BJ)": 35.7, "r²SCAN-D4": 29.5, "LC-ωPBE-D3(BJ)": 55.6, "ωB97M-V in C-PCM": 36.5}, "energy_without_thermal_terms_by_ωB97M-V_kJ_per_mol": -25.2, "centre": "Si2", "centre's_charge": 1.64, "centre's_neighbours": [{"atoms": "Si2–Si11", "group": "SiH(Si)(Si), which leaves", "length_ang": 4.251, "bond_order": 0, "charge": -0.41}, {"atoms": "Si2–O1", "group": "OH", "length_ang": 1.62, "bond_order": 0.81, "charge": -0.89, "hydrogen_bonds_accepted": 1, "angle_from_the_leaving_atom": 41}, {"atoms": "Si2–F3", "group": "F", "length_ang": 1.618, "bond_order": 0.63, "charge": -0.58, "hydrogen_bonds_accepted": 0, "angle_from_the_leaving_atom": 126}, {"atoms": "Si2–Si4", "group": "SiH(Si)(Si)", "length_ang": 2.325, "bond_order": 0.92, "charge": -0.07, "angle_from_the_leaving_atom": 78}, {"atoms": "Si2–F14", "group": "F", "length_ang": 1.628, "bond_order": 0.61, "charge": -0.57, "hydrogen_bonds_accepted": 1, "angle_from_the_leaving_atom": 127}]}, {"point": "saddle 3", "what": "Between the two ends of its descents, H19 moves from O1 to Si11 and H34 moves from F13 to O17.", "unstable_mode_per_cm": "420i", "that_mode_mostly_changes": ["Si11–H19", "O1–H19"], "free_energy_at_25_C_kJ_per_mol": {"ωB97M-V": 30.5, "PBE0-D3(BJ)": 30.1, "r²SCAN-D4": 19.0, "LC-ωPBE-D3(BJ)": 47.0, "ωB97M-V in C-PCM": 34.9}, "energy_without_thermal_terms_by_ωB97M-V_kJ_per_mol": -15.4, "note": "By ωB97M-V, with the thermal terms, it lies under a neighbouring minimum, and so is no barrier from that side.", "centre": "Si2", "centre's_charge": 1.64, "centre's_neighbours": [{"atoms": "Si2–Si11", "group": "SiH(Si)(Si), which leaves", "length_ang": 4.149, "bond_order": 0, "charge": -0.3}, {"atoms": "Si2–O1", "group": "OH", "length_ang": 1.614, "bond_order": 0.81, "charge": -0.92, "hydrogen_bonds_accepted": 2, "angle_from_the_leaving_atom": 39}, {"atoms": "Si2–F3", "group": "F", "length_ang": 1.623, "bond_order": 0.62, "charge": -0.58, "hydrogen_bonds_accepted": 0, "angle_from_the_leaving_atom": 110}, {"atoms": "Si2–Si4", "group": "SiH(Si)(Si)", "length_ang": 2.328, "bond_order": 0.91, "charge": -0.08, "angle_from_the_leaving_atom": 81}, {"atoms": "Si2–F14", "group": "F", "length_ang": 1.622, "bond_order": 0.63, "charge": -0.58, "hydrogen_bonds_accepted": 0, "angle_from_the_leaving_atom": 140}], "other_changing_bonds": [{"atoms": "O1–H19", "length_ang": 1.15, "bond_order": 0.48}, {"atoms": "Si11–H19", "length_ang": 1.929, "bond_order": 0.41}, {"atoms": "F13–H34", "length_ang": 1.061, "bond_order": 0.49}, {"atoms": "O17–H34", "length_ang": 1.317, "bond_order": 0.33}]}, {"point": "the products' complex", "molecules": "Si₁₀H₁₆OF₃⁻ + NH₄⁺ + 3 H₂O", "free_energy_at_25_C_kJ_per_mol": {"ωB97M-V": -115.4, "PBE0-D3(BJ)": -77.3, "r²SCAN-D4": -101.2, "LC-ωPBE-D3(BJ)": -90.2, "ωB97M-V in C-PCM": -108.0}, "energy_without_thermal_terms_by_ωB97M-V_kJ_per_mol": -178.2, "centre": "Si2", "centre's_charge": 1.64, "centre's_neighbours": [{"atoms": "Si2–Si11", "group": "SiH₂(Si)(Si), which leaves", "length_ang": 4.684, "bond_order": 0, "charge": 0.22}, {"atoms": "Si2–O1", "group": "OH", "length_ang": 1.679, "bond_order": 0.7, "charge": -0.87, "hydrogen_bonds_accepted": 1}, {"atoms": "Si2–F3", "group": "F", "length_ang": 1.719, "bond_order": 0.47, "charge": -0.62, "hydrogen_bonds_accepted": 0}, {"atoms": "Si2–Si4", "group": "SiH(Si)(Si)", "length_ang": 2.335, "bond_order": 0.87, "charge": -0.05}, {"atoms": "Si2–F13", "group": "F", "length_ang": 1.753, "bond_order": 0.46, "charge": -0.62, "hydrogen_bonds_accepted": 1}, {"atoms": "Si2–F14", "group": "F", "length_ang": 1.651, "bond_order": 0.58, "charge": -0.6, "hydrogen_bonds_accepted": 0}], "imaginary_modes_counted_as_real_per_cm": ["12i"]}], "barrier": {"at_25_C_kJ_per_mol": {"ωB97M-V": 42.0, "PBE0-D3(BJ)": 47.1, "r²SCAN-D4": 44.7, "LC-ωPBE-D3(BJ)": 66.5, "ωB97M-V in C-PCM": 45.4}, "range_over_the_methods_kJ_per_mol": 24.5, "that_range_as_percent_of_ωB97M-V's_barrier": 58, "by_ωB97M-V_it_runs": "from the separate reactants to saddle 2", "its_parts_by_ωB97M-V_kJ_per_mol": {"energy_in_a_vacuum": -18.7, "the_continuum": -1.0, "zero_point_energy": 6.8, "thermal_enthalpy": -0.3, "minus_T_times_entropy": 55.1}, "the_same_rise_by_the_structures'_B3LYP-D4_kJ_per_mol": 66.0}, "rates": [{"celsius": 25, "barrier_by_ωB97M-V_kJ_per_mol": 42.0, "log10_of_the_rate_per_second_with_1_mol_per_L_of_etchant_with_its_parts_together": {"ωB97M-V": 5.4, "PBE0-D3(BJ)": 4.5, "r²SCAN-D4": 5.0, "LC-ωPBE-D3(BJ)": 1.1, "ωB97M-V in C-PCM": 4.8}}, {"celsius": 80, "barrier_by_ωB97M-V_kJ_per_mol": 52.9, "log10_of_the_rate_per_second_with_1_mol_per_L_of_etchant_with_its_parts_together": {"ωB97M-V": 5.0, "PBE0-D3(BJ)": 4.3, "r²SCAN-D4": 4.6, "LC-ωPBE-D3(BJ)": 1.4, "ωB97M-V in C-PCM": 4.4}}], "net_reaction": {"about": "That bond's reaction with the neutral reagent, between separate molecules in the continuum with no explicit water, each at 1 mol/L but for water, which is pure. Against eight measured equilibria, ωB97M-V's net reactions are 28 kJ/mol (109%) too favourable for the four in which HF replaces a borate's OH, and 6 (47%) off on average for the rest. Against the NBS tables (Wagman et al., J. Phys. Chem. Ref. Data 11, Suppl. 2, 1982), ωB97M-V in SMD hydrates a lone HF 14 kJ/mol (43%) too weakly, and a water 4 kJ/mol (16%) too strongly, which by itself makes the side with HF too high.", "smiles": "F + O[Si]1(F)[SiH]2[SiH2][SiH]3[SiH2][SiH]([SiH2]2)[SiH2][SiH]1[SiH2]3 >> O[Si](F)(F)[SiH]1[SiH2][SiH]2[SiH2][SiH2][SiH2][SiH]([SiH2]2)[SiH2]1", "free_energy_at_25_C_kJ_per_mol": {"ωB97M-V": -111.5, "PBE0-D3(BJ)": -87.8, "r²SCAN-D4": -106.1, "LC-ωPBE-D3(BJ)": -94.8, "CCSD(T)": -103.3, "ωB97M-V in C-PCM": -110.9}, "energy_without_thermal_terms_by_ωB97M-V_kJ_per_mol": -142.2}, "other_saddles_or_held_points": {"about": "These are the structures' own B3LYP-D4 energies, with no thermal terms, above the reactants' complex. None is on the paths above.", "list": [{"between": ["the reactants' complex", "an adduct"], "is_a_saddle": false, "energy_kJ_per_mol": 55.3, "changing_bonds_ang": ["Si–F 3.28"]}, {"between": ["an adduct", "an adduct"], "is_a_saddle": true, "energy_kJ_per_mol": 55.6, "changing_bonds_ang": ["Si–F 2.55"]}, {"between": ["the products' complex", "an intermediate with the bond broken and a new group on the centre"], "is_a_saddle": true, "energy_kJ_per_mol": 65.0, "changing_bonds_ang": ["O–H 1.23", "O–H 1.18", "O–H 1.04"]}, {"between": ["an intermediate with the bond broken and a new group on the centre", "an adduct"], "is_a_saddle": true, "energy_kJ_per_mol": 79.4, "changing_bonds_ang": ["Si–Si 3.72"]}]}, "starts_in_the_search": 9686, "series": ["A bond on an edge of a ten-atom cage cut from silicon and capped with H, as on a (100) face, in which what changes is the centre's groups", "Si(OH)F–Si on an edge of a ten-atom cage cut from silicon and capped with H, as on a (100) face with each etchant"], "structures_ang": {"the separate cluster": ["O 1.305 3.374 -0.833", "Si 0.378 2.084 -1.282", "F -0.307 2.451 -2.728", "Si 1.627 0.115 -1.586", "Si 2.592 -0.420 0.487", "Si 0.909 -0.690 2.102", "Si -0.546 -2.404 1.425", "Si -1.532 -1.852 -0.633", "Si 0.149 -1.584 -2.251", "Si -2.754 0.138 -0.391", "Si -1.330 1.868 0.309", "Si -0.308 1.303 2.346", "H 2.168 3.522 -1.252", "H 2.679 0.344 -2.618", "H 3.526 0.664 0.897", "H 3.372 -1.682 0.364", "H 1.534 -1.048 3.409", "H 0.208 -3.681 1.294", "H -1.606 -2.597 2.453", "H -2.453 -2.946 -1.059", "H -0.456 -1.234 -3.565", "H 0.896 -2.862 -2.410", "H -3.392 0.508 -1.685", "H -3.831 -0.058 0.618", "H -2.070 3.157 0.424", "H -1.351 1.124 3.393", "H 0.595 2.406 2.774"], "the reactants' complex": ["O -0.111 1.892 -0.240", "Si -0.750 1.303 1.151", "F -1.275 2.587 2.031", "Si 0.858 0.175 2.446", "Si 1.564 -1.677 1.189", "Si -0.271 -3.063 0.717", "Si -1.249 -3.766 2.734", "Si -1.994 -1.903 3.954", "Si -0.155 -0.527 4.443", "Si -3.578 -0.715 2.691", "Si -2.625 -0.023 0.659", "Si -1.893 -1.911 -0.529", "F 1.602 -0.764 -3.099", "F 3.247 0.721 -2.457", "N -0.492 1.107 -2.949", "O 0.526 3.271 -4.434", "O 2.452 2.295 -0.497", "O 3.193 2.718 -4.221", "H 0.883 2.069 -0.306", "H 2.005 1.087 2.722", "H 2.197 -1.210 -0.074", "H 2.578 -2.450 1.957", "H 0.191 -4.253 -0.056", "H -0.255 -4.526 3.542", "H -2.396 -4.671 2.445", "H -2.624 -2.356 5.229", "H 0.827 -1.282 5.270", "H -0.597 0.662 5.223", "H -4.752 -1.588 2.418", "H -4.053 0.471 3.456", "H -3.604 0.761 -0.148", "H -3.053 -2.813 -0.774", "H -1.342 -1.506 -1.849", "H 2.370 -0.100 -2.800", "H -0.479 1.396 -1.950", "H 0.171 0.318 -3.068", "H -0.182 1.909 -3.547", "H -1.436 0.811 -3.214", "H 0.307 3.269 -5.378", "H 1.504 3.108 -4.394", "H 2.943 2.066 0.307", "H 2.783 1.675 -1.196", "H 3.262 1.985 -3.561", "H 3.703 3.449 -3.842"], "saddle 1": ["O -1.768 1.769 0.440", "Si -0.158 1.378 0.346", "F 0.399 2.962 0.403", "Si 0.801 0.786 -1.716", "Si 1.217 -1.512 -1.898", "Si 2.443 -2.251 -0.039", "Si 4.505 -1.125 -0.058", "Si 4.146 1.189 0.126", "Si 2.885 1.874 -1.739", "Si 3.062 1.604 2.173", "Si 0.983 0.506 2.204", "Si 1.409 -1.790 2.015", "F -3.839 0.445 1.714", "F -0.976 -0.823 0.204", "N -2.773 -1.109 -1.755", "O -3.366 2.303 -1.838", "O -2.566 -1.504 1.973", "O -5.009 0.266 -0.697", "H -2.424 1.180 0.866", "H -0.032 1.263 -2.859", "H 2.069 -1.746 -3.103", "H -0.023 -2.309 -2.093", "H 2.694 -3.719 -0.154", "H 5.353 -1.597 1.073", "H 5.237 -1.422 -1.322", "H 5.464 1.892 0.116", "H 3.656 1.521 -2.965", "H 2.715 3.353 -1.730", "H 3.944 1.102 3.266", "H 2.895 3.070 2.374", "H 0.268 0.812 3.479", "H 0.189 -2.615 2.212", "H 2.371 -2.182 3.089", "H -1.834 -1.300 1.282", "H -3.675 -0.699 -1.427", "H -2.901 -2.099 -1.985", "H -2.047 -1.009 -0.998", "H -2.466 -0.610 -2.597", "H -4.075 1.682 -1.579", "H -2.723 2.210 -1.105", "H -3.255 -0.522 1.903", "H -2.135 -1.540 2.843", "H -4.724 0.328 0.244", "H -5.937 -0.010 -0.684"], "intermediate 1": ["O 2.044 -1.241 -1.647", "Si 0.487 -0.583 -1.463", "F 0.918 -0.389 0.291", "Si -1.402 -1.855 -0.846", "Si -3.076 -1.500 -2.451", "Si -3.529 0.800 -2.636", "Si -4.305 1.558 -0.553", "Si -2.648 1.229 1.079", "Si -2.210 -1.076 1.214", "Si -0.763 2.488 0.459", "Si 0.052 1.732 -1.607", "Si -1.631 2.064 -3.207", "F 5.201 -0.577 0.699", "F 0.186 -0.826 -3.172", "N 3.008 0.922 1.592", "O 1.765 -2.277 2.125", "O 2.551 -0.416 4.091", "O 3.654 -2.294 0.198", "H 2.231 -1.522 -2.555", "H -1.112 -3.319 -0.747", "H -4.348 -2.180 -2.069", "H -2.673 -2.047 -3.777", "H -4.597 1.016 -3.658", "H -4.655 3.005 -0.638", "H -5.545 0.822 -0.174", "H -3.159 1.716 2.396", "H -3.487 -1.755 1.584", "H -1.243 -1.346 2.313", "H 0.282 2.398 1.517", "H -1.180 3.919 0.383", "H 1.262 2.525 -1.985", "H -2.044 3.497 -3.272", "H -1.158 1.687 -4.569", "H 2.040 -1.709 2.877", "H 3.048 -2.377 0.985", "H 3.909 0.538 1.247", "H 2.236 0.550 1.008", "H 2.861 0.598 2.569", "H 3.017 1.945 1.554", "H 1.264 -1.671 1.543", "H 1.855 -0.126 4.701", "H 3.316 -0.615 4.655", "H 3.063 -1.928 -0.520", "H 4.514 -1.379 0.466"], "saddle 2": ["O 1.168 -1.372 -1.191", "Si 0.046 -1.874 -0.098", "F 0.432 -3.453 -0.017", "Si -2.239 -1.762 -0.523", "Si -2.752 -0.550 -2.473", "Si -3.343 1.705 -2.172", "Si -4.716 1.933 -0.284", "Si -3.532 1.233 1.619", "Si -3.358 -1.094 1.434", "Si -1.376 2.159 1.684", "Si -0.192 1.533 -0.248", "Si -1.343 2.869 -1.799", "F 4.919 -0.079 -1.558", "F 0.450 -1.418 1.413", "N 3.591 1.179 0.547", "O 3.786 -2.159 -1.417", "O 4.280 -3.060 1.046", "O 3.068 -0.954 2.349", "H 1.075 -0.410 -1.363", "H -2.623 -3.187 -0.778", "H -3.882 -1.290 -3.108", "H -1.591 -0.656 -3.401", "H -4.096 2.136 -3.389", "H -5.111 3.365 -0.145", "H -5.974 1.145 -0.425", "H -4.337 1.537 2.841", "H -4.715 -1.709 1.380", "H -2.649 -1.690 2.602", "H -0.739 1.611 2.924", "H -1.540 3.624 1.953", "H 1.034 2.413 -0.016", "H -1.677 4.290 -1.458", "H -0.634 2.938 -3.115", "H 2.826 -1.930 -1.389", "H 3.981 -2.548 -0.516", "H 4.103 0.781 -0.268", "H 4.141 1.938 0.963", "H 2.681 1.554 0.240", "H 3.430 0.429 1.257", "H 4.423 -1.025 -1.507", "H 3.851 -2.363 1.598", "H 3.805 -3.879 1.256", "H 2.108 -1.095 2.256", "H 3.222 -0.816 3.297"], "intermediate 2": ["O 1.788 -0.730 -0.714", "Si 1.071 -2.160 -0.463", "F 1.712 -3.211 -1.513", "Si -1.252 -2.276 -0.486", "Si -2.016 -2.041 -2.702", "Si -2.930 0.059 -3.198", "Si -4.481 0.541 -1.506", "Si -3.304 1.028 0.462", "Si -2.177 -0.901 1.193", "Si -1.753 2.736 0.031", "Si -0.032 1.856 -1.310", "Si -1.244 1.691 -3.320", "F 3.789 2.306 1.110", "F 1.644 -2.736 0.948", "N 1.343 1.316 2.053", "O 4.686 -1.246 2.488", "O 4.225 0.136 0.244", "O 2.035 -1.153 3.273", "H 1.197 0.100 -0.876", "H -1.490 -3.694 -0.081", "H -3.052 -3.096 -2.893", "H -0.882 -2.368 -3.611", "H -3.648 -0.088 -4.501", "H -5.306 1.723 -1.890", "H -5.415 -0.606 -1.313", "H -4.271 1.385 1.543", "H -3.128 -1.776 1.936", "H -1.086 -0.542 2.143", "H -1.241 3.175 1.369", "H -2.524 3.908 -0.494", "H 0.732 3.133 -1.606", "H -1.919 2.944 -3.788", "H -0.372 1.275 -4.463", "H 4.002 1.347 0.707", "H 3.780 -1.276 2.874", "H 0.864 1.123 1.160", "H 2.227 1.817 1.841", "H 0.737 1.898 2.641", "H 1.555 0.416 2.539", "H 4.943 -2.173 2.367", "H 3.375 -0.207 -0.123", "H 4.428 -0.435 1.039", "H 1.729 -1.341 4.175", "H 1.663 -1.858 2.716"], "saddle 3": ["O 1.491 -1.380 0.405", "Si 0.924 -2.651 -0.412", "F 1.836 -2.872 -1.735", "Si -1.341 -2.616 -0.951", "Si -1.699 -1.442 -2.961", "Si -2.369 0.791 -2.711", "Si -4.156 0.812 -1.191", "Si -3.352 0.277 0.947", "Si -2.550 -1.932 0.956", "Si -1.640 1.773 1.529", "Si 0.202 1.399 0.123", "Si -0.604 2.140 -1.953", "F 4.216 1.499 1.379", "F 1.264 -3.975 0.462", "N 2.273 1.410 3.375", "O 3.248 0.669 -2.667", "O 3.893 -0.248 -0.201", "O 1.127 -1.134 3.156", "H 0.971 -0.364 0.260", "H -1.672 -4.049 -1.210", "H -2.769 -2.185 -3.687", "H -0.459 -1.543 -3.781", "H -2.858 1.239 -4.050", "H -4.779 2.166 -1.158", "H -5.211 -0.150 -1.621", "H -4.485 0.317 1.920", "H -3.704 -2.868 1.076", "H -1.680 -2.154 2.146", "H -1.290 1.495 2.957", "H -2.240 3.144 1.526", "H 1.122 2.537 0.508", "H -1.084 3.555 -2.021", "H 0.468 2.043 -2.998", "H 4.068 0.732 0.660", "H 2.374 1.093 -2.703", "H 1.796 0.474 3.325", "H 1.581 2.159 3.260", "H 2.728 1.517 4.288", "H 2.990 1.479 2.622", "H 3.186 -0.065 -3.298", "H 3.083 -0.744 0.073", "H 3.670 0.111 -1.102", "H 1.270 -1.310 2.199", "H 0.163 -1.146 3.262"], "the products' complex": ["O -1.433 -1.076 1.635", "Si 0.113 -0.422 1.573", "F -0.209 0.155 -0.015", "Si 0.677 1.762 2.176", "Si -1.158 3.157 1.741", "Si -1.656 3.389 -0.542", "Si 0.234 4.200 -1.665", "Si 1.987 2.664 -1.417", "Si 2.497 2.444 0.863", "Si 1.439 0.648 -2.500", "Si -0.847 0.334 -2.949", "Si -2.422 1.424 -1.584", "F 0.471 -1.046 3.171", "F 1.255 -1.445 0.961", "N 0.356 -3.305 -1.070", "O 0.764 -3.746 3.478", "O 1.011 -5.009 1.056", "O -2.302 -2.623 -0.448", "H -1.086 0.794 -4.350", "H 1.053 1.914 3.612", "H -2.362 2.643 2.455", "H -0.890 4.523 2.279", "H -2.745 4.407 -0.651", "H -0.076 4.391 -3.111", "H 0.632 5.525 -1.110", "H 3.202 3.217 -2.090", "H 3.624 1.480 1.024", "H 2.994 3.769 1.338", "H 2.139 0.680 -3.820", "H 1.994 -0.520 -1.768", "H -1.133 -1.129 -2.939", "H -3.007 0.486 -0.592", "H -3.547 1.840 -2.476", "H -1.644 -1.526 2.466", "H 0.494 -3.742 -1.987", "H 0.928 -2.457 -1.002", "H -0.653 -3.048 -0.943", "H 0.640 -3.964 -0.305", "H 0.652 -2.775 3.397", "H -0.017 -4.048 3.967", "H 1.922 -5.338 1.034", "H 0.925 -4.546 1.927", "H -2.747 -2.070 -1.107", "H -2.070 -2.008 0.288"]}, "run_times": ["search by a learned potential (OrbMol-v2) plus a model of solvation (44 atoms): 1,543 s on 32 vCPUs (AMD EPYC).", "convergence of saddles, with the descents to their ends, by B3LYP-D4 in C-PCM water, in PySCF, 7 runs (44 atoms): 2,466 to 4,658 s each on 32 vCPUs (AMD EPYC, Intel Xeon).", "relaxation of the lowest candidates by B3LYP-D4 in C-PCM water, in PySCF, 4 runs (44 atoms): 1,687 to 2,312 s each on 32 vCPUs (AMD EPYC, Intel Xeon).", "vibrations by B3LYP-D4 in C-PCM water, in PySCF, 23 runs (27 to 44 atoms): 934 to 3,148 s each on 32 vCPUs (AMD EPYC, Intel Xeon).", "def2-TZVPD single points in PySCF, in four functionals in SMD water, and in ωB97M-V also in C-PCM and a vacuum, 10 runs (44 atoms): 1,269 to 2,061 s each on 16 vCPUs (AMD EPYC, Intel Xeon).", "search by a learned potential (OrbMol-v2) plus a model of solvation, 3 runs (17 to 29 atoms): 46 to 483 s each on 16 vCPUs (AMD EPYC, Intel Xeon).", "relaxation of the lowest candidates by B3LYP-D4 in C-PCM water, in PySCF, 2 runs (27 to 29 atoms): 264 to 748 s each on 16 vCPUs (AMD EPYC).", "relaxation of the lowest candidates by B3LYP-D4 in C-PCM water, in PySCF, 2 runs (2 to 17 atoms): 12 to 150 s each on 4 vCPUs (AMD EPYC).", "vibrations by B3LYP-D4 in C-PCM water, in PySCF (17 atoms): 161 s on 16 vCPUs (AMD EPYC).", "search by a learned potential (OrbMol-v2) plus a model of solvation (2 atoms): 11 s on 4 vCPUs (AMD EPYC).", "vibrations by B3LYP-D4 in C-PCM water, in PySCF (2 atoms): 7 s on 4 vCPUs (AMD EPYC).", "def2-TZVPD single points in PySCF, in four functionals in SMD water, and in ωB97M-V also in C-PCM and a vacuum, 2 runs (27 to 29 atoms): 542 to 900 s each on 8 vCPUs (AMD EPYC).", "def2-TZVPD single points in PySCF, in four functionals in SMD water, and in ωB97M-V also in C-PCM and a vacuum, 2 runs (2 to 17 atoms): 11 to 171 s each on 4 vCPUs (AMD EPYC)."]}